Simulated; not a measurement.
{"formula": "RbBa2OsO5", "space_group": "Immm", "property": "effective masses", "method": {"name": "r²SCAN without spin–orbit coupling or phonons, as the bare bands' conductivity masses, averaged over each edge's carriers at 300 K", "program": "The DFT code and BoltzTraP2 26.3.1", "known_error": "We have no test on magnets or on bands as narrow as its holes', whose masses depend strongly on the functional, and whose real carriers often hop as small polarons."}, "notes": ["A carrier's mass is the harmonic mean over directions.", "The distance to the next band is the least at one k-point, among the states within 0.1 eV of the edge.", "Spin–orbit coupling on its heavy atoms can change the masses markedly.", "The moments are held in their order, which a real crystal may have lost at 300 K. Another order, even of nearly the same energy, can halve or double a heavy mass.", "Values are capped at 50 mₑ. A heavier mass is only rough, and the interpolation's noise can make it far too light.", "The remaining notes are on the crystal's structure and ground state.", "With spin–orbit coupling a gap in r²SCAN is usually too narrow, so it needn't be nearer the real one than the gap without.", "The magnetic orders were compared without spin–orbit coupling, which is strong on Os, and can change which is lowest.", "r²SCAN can choose the wrong magnetic order, or give one to a crystal that really has none."], "caution": "Some of these results are doubtful; see the notes after them.", "structure": {"cell": {"a": 3.946, "b": 6.488, "c": 12.027}, "sites": [["Rb", "2a", 0, 0, 0], ["Ba", "4j", 0.5, 0, 0.2753], ["Os", "2c", 0.5, 0.5, 0], ["O", "2d", 0.5, 0, 0.5], ["O", "8l", 0, 0.2095, 0.3791]], "relaxed_in": "r²SCAN", "starting_structure": "a calculated one from the Alexandria database"}, "values": {"electron_mass_mₑ": 2.5, "electron_masses_by_direction_mₑ": {"along a": 0.84, "along b": "over 50", "along c": "over 50"}, "electron_density_of_states_mass_mₑ": 9.8, "effective_density_of_conduction_states_at_300_K_per_cm3": 7.6e+20, "distance_to_the_next_conduction_band_of_its_spin_eV": 0.07, "hole_mass_mₑ": 11, "hole_masses_by_direction_mₑ": {"along a": 7.8, "along b": 8.4, "along c": 28}, "hole_density_of_states_mass_mₑ": 15, "effective_density_of_valence_states_at_300_K_per_cm3": 1.4e+21, "distance_to_the_next_valence_band_of_its_spin_eV": 0.0}, "ground_state": {"method": "r²SCAN", "program": "dft", "energy_above_hull_meV_per_atom": 14, "magnetic_order": "antiferromagnetic"}, "notes_on_the_results": {"notes": ["Electrons: 0.84 mₑ along a, 69 along b and 130 along c, with a harmonic mean of 2.46. Their density-of-states mass, with all bands and valleys, is 9.76 mₑ. At the edge's own wavevector, the next band of its spin lies 0.14 eV higher. Among the states within 0.1 eV of the edge, that vertical distance falls to about 0.07 eV.", "The gap of these bands, 1.33 eV, is well under HSE06's, 2.59, so their edges may be other states than the real ones, or have other shapes.", "The magnetic cell is twice as large as the crystal's primitive cell. That folds the bands, so the next band can be the same one, brought from another wavevector.", "The remaining notes are on the crystal's structure and ground state.", "Without a U, the gap in r²SCAN of a compound with moments on an open d shell can be several times too narrow."]}, "run_times": {"this_property": ["r²SCAN single point with band energies, 5 runs (18 atoms, 135 k-points, spin-polarised): from 27 s (bands at 60 k-points) to 2.7 min (bands at 271 k-points) on 16 vCPUs (Intel Xeon), summing to 6.6 min.", "BoltzTraP2, band interpolation and Boltzmann transport (18 atoms, 12 bands, 591 irreducible k-points): 7 s on 4 vCPUs (AMD EPYC).", "Together these used 1.8 vCPU-hours."]}}